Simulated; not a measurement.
{"formula": "Ca2Fe2O5", "space_group": "Pnma", "property": "relaxed structure and ground state", "method": {"name": "revPBE+D3", "program": "dft", "in_general": "The crystal is relaxed with density functional theory in a plane-wave PAW code, using revPBE+D3, with spin. That is revPBE, a GGA functional, with the D3(BJ) correction for dispersion forces. DFT starts from a learned potential's guess (PET-MAD or PET-OMat) where that lies near the starting structure, and from the starting structure too where the guess goes far. A few collinear magnetic orders are tried wherever a moment survives, and the relaxation keeps the starting symmetry unless such an order lowers it. All this is at 0 K, for perfectly ordered crystals, without zero-point energy, spin–orbit coupling or a Hubbard U."}, "values": {"volume_Å3_per_atom": 12.4, "density_g_per_cm3": 4.04, "formation_energy_eV_per_atom": -2.08, "band_gap_eV": 0.33, "least_direct_gap_eV": 0.4, "magnetic_order": "antiferromagnetic", "net_spin_moment_μB_per_formula_unit": 0.0, "largest_atomic_spin_moment_μB": 3.49}, "structure": {"cell": {"a": 5.453, "b": 14.74, "c": 5.556}, "sites": [["Ca", "8d", 0.034, 0.1101, 0.483], ["Fe", "4a", 0, 0, 0], ["Fe", "4c", 0.0536, 0.25, 0.9401], ["O", "4c", 0.3956, 0.25, 0.8683], ["O", "8d", 0.029, 0.6407, 0.9209], ["O", "8d", 0.2227, 0.5196, 0.2766]], "relaxed_in": "revPBE+D3", "starting_structure": "a measured one from the Crystallography Open Database", "before_relaxation": {"space_group": "Pnma", "cell": {"a": 5.425, "b": 14.784, "c": 5.593}, "sites": [["Ca", "8d", 0.0184, 0.1079, 0.4769], ["Fe", "4a", 0, 0, 0], ["Fe", "4c", 0.0538, 0.25, 0.9346], ["O", "4c", 0.4035, 0.25, 0.8797], ["O", "8d", 0.0267, 0.641, 0.9226], ["O", "8d", 0.2371, 0.5162, 0.2625]]}}, "measured": ["Measured at 300 K: a = 5.425 Å, b = 14.784 Å and c = 5.593 Å (Kagomiya et al., Physical Chemistry Chemical Physics, 2017; COD 7229416). The relaxed volume is 0.5% smaller. In the measured cell, the relaxed fractional coordinates put every atom within 0.13 Å of its measured place."], "notes_on_the_results": {"notes": ["Relaxed Ca₂Fe₂O₅: space group Pnma, 36 atoms in the primitive cell, 12.40 Å³ per atom, 4.04 g/cm³", "Neighbours: Ca has 6 O at 2.31 to 2.49 Å [1 more O at 2.94 Å]. Fe1 has 6 O (4 at 1.98 and 2 at 2.13 Å) [FeO₆ octahedron]. Fe2 has 4 O (2 at 1.84, 1 at 1.91 and 1 at 1.92 Å) [FeO₄ tetrahedron, angles 105 to 122°]. O1 has 2 Fe at 1.91 and 1.92 Å (129° apart) and 2 Ca at 2.35 Å. O2 has 2 Fe at 1.84 and 2.13 Å and 2 Ca at 2.31 and 2.45 Å. O3 has 2 Fe at 1.98 Å (159° apart) and 3 Ca (1 at 2.35, 1 at 2.46 and 1 at 2.49 Å). The shortest Ca–Fe distance is 3.02 Å, Ca–Ca 3.27 Å and Fe–Fe 3.45 Å.", "Formation energy: −2.080 eV per atom, from fcc Ca (space group Fm-3m), ferromagnetic bcc Fe (space group Im-3m) and O₂ molecules.", "Magnetism: antiferromagnetic, with no net moment. Spins are opposed in all of the Fe2–Fe2 pairs at 3.45 Å and in all of the Fe1–Fe2 pairs at 3.71 Å. The spins form alternating (120) layers, 2.2 Å apart. The pairs that O bridges at over 140° are Fe–O–Fe at 3.89 Å (159°), all opposed. The moments within atomic spheres, whose radii are about 0.4 of each atom's shortest bond and so grow with it, are Fe1 ±3.49, Fe2 ±3.27, O2 ±0.13 μB.", "This is the lowest state found from 45 collinear starts. On one structure close to the final one, rougher runs with fewer k-points give the states these energies in meV per Fe, by the share of pairs that are opposed: this order (all of Fe2–Fe2 at 3.45 Å, all of Fe1–Fe2 at 3.71 Å and all of Fe1–Fe1 at 3.89 Å), −323; all of Fe2–Fe2 at 3.45 Å, half of Fe1–Fe2 at 3.71 Å and none of Fe1–Fe1 at 3.89 Å, −196; all of Fe2–Fe2 at 3.45 Å, none of Fe1–Fe2 at 3.71 Å and all of Fe1–Fe1 at 3.89 Å, −170; parallel, 0. With each relaxed and with the full k-points, this state lies 255 meV per Fe below parallel spins. The list leaves out further states, from −158 up. In the list, the states at −196 and 0 are metals.", "Band gap (revPBE+D3): 0.33 eV, indirect, from the zone-boundary point k = (0, 0, 0.5) to the zone-boundary point k = (0.5, 0, 0). The least direct gap is 0.40 eV, at the zone-boundary point k = (0, 0, 0.5). Here k is in the reciprocal axes of the conventional cell."]}, "run_times": {"this_calculation": ["The learned potential PET-OMat, first guess at the structure, which DFT may not use (36 atoms): 10 s on 4 vCPUs (AMD EPYC).", "revPBE+D3 single point, 5 runs (36 atoms): from 24 s (50 k-points, light settings) to 93 s (18 k-points, spin-polarised) on 4 vCPUs, summing to 4.5 min.", "revPBE+D3 single point, 48 runs (spin-polarised): from 13 s (36 atoms, 48 k-points, light settings) to 4.7 min (72 atoms, 24 k-points, light settings) on 16 vCPUs, summing to 41 min.", "revPBE+D3 relaxation, 4 runs (36 atoms, 100 k-points, spin-polarised): from 2.9 min (9 steps) to 13 min (14 steps) on 16 vCPUs (AMD EPYC), summing to 26 min.", "revPBE+D3 single point with band energies, 2 runs (36 atoms, 100 k-points, spin-polarised): 61 s (bands at 38 k-points) and 2.2 min (bands at 130 k-points) on 16 vCPUs.", "s-dftd3, D3 dispersion energies at several volumes (36 atoms): 1 s on 4 vCPUs (Intel Xeon).", "Together these used 19 vCPU-hours."]}}